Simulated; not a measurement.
{"conductor": "Rh (fcc)", "space_group": "Fm-3m (225)", "shape": "a free-standing (110) film", "atoms_in_the_bare_cut's_repeat": "Rh5", "cover_on_the_upper_face": "F", "nominal_thickness_nm_at_r²SCAN's_lattice": 0.67, "series": ["The (110) films of Rh (fcc), with F on the upper face", "Covers on the 0.67 nm (110) film of Rh (fcc)"], "about": "The ballistic conductance counts the channels that are open along the current, with the atoms at rest. It's the most that this perfect periodic structure could pass, with ideal contacts, and isn't a resistivity: a real line conducts far less once it's longer than a mean free path, and roughness can scatter its surface's states most.", "method": "Plane-wave PAW DFT in VASP, in r²SCAN, PBEsol and RPBE, at 450 eV, with the datasets F and Rh_pv, about 13 Å of vacuum and no dipole correction. The structure is r²SCAN's, and in PBEsol and RPBE it's scaled evenly to that method's own bulk volume, without being relaxed again. The self-consistent run, which gives the work function, has a Gaussian smearing of 0.06 eV, and k-points that span 60 Å or more. In its fixed potential we took the bands and their slopes at 1836 k-points in r²SCAN, on a mesh that is 3 times as fine near the Fermi level. Our own script then continued each level linearly across its cell of that mesh, found the chemical potential at 300 K, and averaged the number of open channels over the electrons' energies. The bulk's values are calculated likewise, along the same direction. The nominal thickness is that of a layer that holds the conductor's atoms at the bulk's mean volume for an atom. The adsorption energy is over the bare film and half of a molecule of F2, at 0 K and with no zero-point energy, so a negative one binds. 1 fΩ m² is 10⁻¹⁵ Ω m², and one quantum is 77.5 µS.", "structure_found_by": "It's a flat cut through the crystal. It keeps r²SCAN's bulk lattice along its plane, in the shortest repeat. PBEsol relaxed all its atoms, both as cut and from a shaken start with no symmetry. The shaken one ended no lower, to within 4 meV, so r²SCAN then relaxed the other. Longer repeats and other packings weren't searched, so it needn't be the lowest form, and a real film might reconstruct or break up. One F atom in each repeat was then set on the upper face at 6 places in turn, and the whole film was shaken and relaxed in PBEsol. Those ended up to 0.17 eV apart, and r²SCAN relaxed the lowest, in any symmetry that it nearly had and that cost it no energy. It did the same for the next that was over 0.02 eV higher, and this is the lower of the two. Other coverages, other orders and starts beneath the face weren't tried. The cover has one atom in each repeat of the bare film, or 9.8 per nm². It's perfectly ordered, so it changes the bands but scatters nothing. Its atoms lie 2.7 Å apart, in rows that are 3.8 Å apart and run at 0° to [1-10] and 90° to [001]. r²SCAN's relaxation has 0.1 eV of smearing, and k-points that span 40 Å or more. With those it also tried a start with parallel moments and one with mixed signs. The cell is 0.030 eV lower with moments, so it was relaxed again with them, and the other methods start from those. Each method's final run also started from larger moments, whose state is taken, with no further relaxation, if it's over 3 meV lower. Another magnetic order may be lower still. The bare film, with which it's compared, is magnetic.", "tests": "Our sums gave free electrons' exact conductance within 1% in one, two and three dimensions, but they can miscount at a node or a small gap, usually upwards, unless the mesh there is very fine. Several metals' bulk conductances are within about 1% of those that a second code, our DFT code, gave by another method, and CoSi's and CuAl2's within 3%. A finer mesh moved most tested bulks' by at most about 1%. In seven films, of Cu, Ru, Mo, NiAl, MoP, CoSi and NbAs, a cutoff of 600 eV, 5 Å more vacuum, denser k-points or a finer mesh for the bands moved r²SCAN's conductance by at most 1.1%, its excess energy by 0.4% and its work function by 0.03 eV (0.7%). ", "lab_check": "The conductance hasn't been checked against measurements. The work functions missed our check, on 24 clean faces of ten elements, in films of 1.5 nm or more, against Derry, Kern and Worth's recommended values (as arXiv:1902.07811 quotes them). On average r²SCAN's were 0.28 eV (5.9%) off, PBEsol's 0.20 eV (4.2%) and RPBE's 0.41 eV (8.7%), mostly too low, where our mark was 5%. Their changes between faces were 38 to 43% off, against a mark of 35%, though about 89% had the right sign.", "doubts": ["Some of these results are doubtful; see the notes after them."], "results": {"r²SCAN": {"ballistic_conductance_along": {"[1-10]": {"in_quanta_of_2e2_over_h_per_nm_of_width": 11.7, "per_area_of_the_cross_section_per_fOhm_m2": 1.35, "the_bulk's_per_fOhm_m2": 2.31, "over_the_bulk's": 0.584, "over_the_bare_film's": 0.895, "quanta_with_the_chemical_potential_shifted_by_eV": {"-0.2": 12.6, "-0.1": 12.3, "+0.1": 11.2, "+0.2": 12.1}, "percent_in_the_up_spin": 57, "conductivity_over_the_bulk's_if_all_states_had_one_lifetime": 0.379}, "[001]": {"in_quanta_of_2e2_over_h_per_nm_of_width": 8.81, "per_area_of_the_cross_section_per_fOhm_m2": 1.02, "the_bulk's_per_fOhm_m2": 2.38, "over_the_bulk's": 0.427, "over_the_bare_film's": 0.673, "quanta_with_the_chemical_potential_shifted_by_eV": {"-0.2": 9.53, "-0.1": 9.15, "+0.1": 7.79, "+0.2": 8.31}, "percent_in_the_up_spin": 60, "conductivity_over_the_bulk's_if_all_states_had_one_lifetime": 0.183}}, "density_of_states_at_the_chemical_potential_per_eV_and_atom_of_the_conductor": 1.4, "the_bulk's_density_of_states": 1.23, "mean_of_the_two_faces'_work_functions_eV": 5.93, "adsorption_energy_eV_per_atom": -2.69, "moments_in_the_atoms'_spheres_muB": {"least": -0.38, "most": 0.98, "sum": 1.25}}, "PBEsol": {"lengths_scaled_by": 0.9935, "ballistic_conductance_along": {"[1-10]": {"in_quanta_of_2e2_over_h_per_nm_of_width": 14.9, "per_area_of_the_cross_section_per_fOhm_m2": 1.72, "the_bulk's_per_fOhm_m2": 2.33, "over_the_bulk's": 0.74, "over_the_bare_film's": 0.942, "quanta_with_the_chemical_potential_shifted_by_eV": {"-0.2": 11.2, "-0.1": 12.6, "+0.1": 13.8, "+0.2": 12.9}, "conductivity_over_the_bulk's_if_all_states_had_one_lifetime": 0.445}, "[001]": {"in_quanta_of_2e2_over_h_per_nm_of_width": 8.89, "per_area_of_the_cross_section_per_fOhm_m2": 1.03, "the_bulk's_per_fOhm_m2": 2.39, "over_the_bulk's": 0.431, "over_the_bare_film's": 0.66, "quanta_with_the_chemical_potential_shifted_by_eV": {"-0.2": 7.54, "-0.1": 7.24, "+0.1": 9.18, "+0.2": 9.0}, "conductivity_over_the_bulk's_if_all_states_had_one_lifetime": 0.172}}, "density_of_states_at_the_chemical_potential_per_eV_and_atom_of_the_conductor": 1.86, "the_bulk's_density_of_states": 1.24, "mean_of_the_two_faces'_work_functions_eV": 5.83, "adsorption_energy_eV_per_atom": -2.6, "moments_in_the_atoms'_spheres_muB": "none"}, "RPBE": {"lengths_scaled_by": 1.0128, "ballistic_conductance_along": {"[1-10]": {"in_quanta_of_2e2_over_h_per_nm_of_width": 14.3, "per_area_of_the_cross_section_per_fOhm_m2": 1.62, "the_bulk's_per_fOhm_m2": 2.26, "over_the_bulk's": 0.719, "over_the_bare_film's": 0.962, "quanta_with_the_chemical_potential_shifted_by_eV": {"-0.2": 10.9, "-0.1": 12.2, "+0.1": 13.2, "+0.2": 12.8}, "conductivity_over_the_bulk's_if_all_states_had_one_lifetime": 0.437}, "[001]": {"in_quanta_of_2e2_over_h_per_nm_of_width": 8.58, "per_area_of_the_cross_section_per_fOhm_m2": 0.976, "the_bulk's_per_fOhm_m2": 2.33, "over_the_bulk's": 0.419, "over_the_bare_film's": 0.644, "quanta_with_the_chemical_potential_shifted_by_eV": {"-0.2": 8.02, "-0.1": 7.21, "+0.1": 8.89, "+0.2": 9.09}, "conductivity_over_the_bulk's_if_all_states_had_one_lifetime": 0.171}}, "density_of_states_at_the_chemical_potential_per_eV_and_atom_of_the_conductor": 2.03, "the_bulk's_density_of_states": 1.38, "mean_of_the_two_faces'_work_functions_eV": 5.74, "adsorption_energy_eV_per_atom": -2.29, "moments_in_the_atoms'_spheres_muB": "none"}}, "agreement_on_the_conductance_per_area": {"[1-10]": {"range_across_methods_as_percent_of_their_mean": 24, "it_is": "below the bulk's in every method"}, "[001]": {"range_across_methods_as_percent_of_their_mean": 5, "it_is": "below the bulk's in every method"}}, "inside_the_film": {"about": "In r²SCAN. The shares of the conductance along [1-10] weigh each state by its projections on the atoms' spheres, which favour d orbitals.", "layers": 5, "spacings_of_the_top_layers_in_the_bulk_and_here_A": [[1.345, 1.313], [1.345, 1.283], [1.345, 1.475]], "the_cover": {"atoms_per_nm2": 9.8, "height_over_the_conductor's_highest_atom_A": 1.54, "bonds_within_1.25_times_its_shortest_A": {"Rh": [2.05, 2.05]}, "percent_of_the_conductance": 2.3}, "percent_of_the_conductance_by_layer_from_the_top": [["Rh", 20.8], ["Rh", 24.8], ["Rh", 16.9], ["Rh", 18.4], ["Rh", 16.8]]}, "structure_in_r²SCAN": {"repeat_A": [[2.6902, 0.0, 0.0], [0.0, 3.8045, 0.0]], "currents'_directions": {"[1-10]": [1.0, 0.0, 0.0], "[001]": [0.0, 1.0, 0.0]}, "atoms_A": [["Rh", 0.005, 0.214, 7.422], ["Rh", 1.35, 2.116, 8.582], ["Rh", 0.005, 0.214, 10.057], ["Rh", 1.35, 2.116, 11.34], ["Rh", 0.005, 0.214, 12.654], ["F", 1.35, 0.214, 14.194]], "their_moments_muB": [0.96, 0.62, 0.01, -0.02, -0.47, -0.06]}, "notes_on_the_results": {"doubts": ["It has moments in r²SCAN, unlike the bulk in these runs. r²SCAN tends to overestimate a metal's moments, so they may be too large or spurious.", "The methods differ by over half on the largest moment, which is part of their spread."]}, "run_times": ["r²SCAN relaxation of a bulk crystal, in VASP, 2 runs (1 atoms): 15 to 30 s each on 16 vCPUs (AMD EPYC).", "r²SCAN bands of a bulk crystal, in VASP (1 atoms): 231 s on 16 vCPUs (Intel Xeon).", "PBEsol relaxation of a bulk crystal, in VASP, 2 runs (1 atoms): 5 to 12 s each on 16 vCPUs (AMD EPYC).", "PBEsol bands of a bulk crystal, in VASP (1 atoms): 99 s on 16 vCPUs (AMD EPYC).", "RPBE relaxation of a bulk crystal, in VASP, 2 runs (1 atoms): 14 to 16 s each on 16 vCPUs (AMD EPYC).", "RPBE bands of a bulk crystal, in VASP (1 atoms): 103 s on 16 vCPUs (AMD EPYC).", "PBEsol relaxation of a film, in VASP, 10 runs (5 to 6 atoms): 30 to 780 s each on 16 vCPUs (AMD EPYC, Intel Xeon).", "r²SCAN relaxation of a film, in VASP, 6 runs (5 to 6 atoms): 337 to 929 s each on 16 vCPUs (AMD EPYC, Intel Xeon).", "r²SCAN single point of a film, in VASP, 9 runs (5 to 6 atoms): 353 to 956 s each on 16 vCPUs (AMD EPYC, Intel Xeon).", "r²SCAN bands of a film, in VASP, 2 runs (5 to 6 atoms): 4,693 to 6,009 s each on 16 vCPUs (AMD EPYC, Intel Xeon).", "r²SCAN single point of a bulk crystal, in VASP (1 atoms): 80 s on 16 vCPUs (AMD EPYC).", "PBEsol bands of a film, in VASP, 2 runs (5 to 6 atoms): 2,612 to 3,235 s each on 16 vCPUs (AMD EPYC).", "PBEsol single point of a film, in VASP, 3 runs (5 to 6 atoms): 200 to 297 s each on 16 vCPUs (AMD EPYC).", "PBEsol single point of a bulk crystal, in VASP (1 atoms): 42 s on 16 vCPUs (Intel Xeon).", "RPBE bands of a film, in VASP, 2 runs (5 to 6 atoms): 2,378 to 3,614 s each on 16 vCPUs (AMD EPYC, Intel Xeon).", "RPBE single point of a film, in VASP, 3 runs (5 to 6 atoms): 208 to 356 s each on 16 vCPUs (Intel Xeon).", "RPBE single point of a bulk crystal, in VASP (1 atoms): 30 s on 16 vCPUs (AMD EPYC).", "PBEsol relaxation of a film, in VASP, which ended unfinished (6 atoms): 864 s on 16 vCPUs (Intel Xeon).", "r²SCAN relaxation of a molecule, in VASP, 2 runs (2 atoms): 22 to 31 s each on 16 vCPUs (AMD EPYC).", "r²SCAN single point of a molecule, in VASP (2 atoms): 42 s on 16 vCPUs (AMD EPYC).", "PBEsol relaxation of a molecule, in VASP, 2 runs (2 atoms): 6 to 47 s each on 16 vCPUs (AMD EPYC).", "PBEsol single point of a molecule, in VASP (2 atoms): 12 s on 16 vCPUs (AMD EPYC).", "RPBE relaxation of a molecule, in VASP, 2 runs (2 atoms): 8 to 17 s each on 16 vCPUs (AMD EPYC).", "RPBE single point of a molecule, in VASP (2 atoms): 12 s on 16 vCPUs (AMD EPYC)."]}